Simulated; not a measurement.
{"formula": "CuInGeSe4", "space_group": "I-4", "property": "refractive index and optical absorption", "method": {"name": "r²SCAN+rVV10 by independent particles, moved to HSE06's gap, without excitons, local fields, phonons or spin–orbit coupling", "program": "dft", "known_error": "In our tests on 54 crystals with direct gaps over 1.2 eV, it missed the refractive index measured below the gap by 3% on average, while Abbe numbers were about a quarter too high, and absorption near the edge was often only half the measured."}, "notes": ["The onsets share the error of HSE06's gap. In our tests on 80 compounds of Cu or Ag, HSE06 missed the measured gap by 0.35 eV on average, and was usually too narrow.", "The remaining notes are on the crystal's structure and ground state.", "r²SCAN+rVV10 puts Cu's and Ag's filled d levels too high, so such a compound's gap is typically 0.6 to 1.1 eV too narrow, and can close."], "caution": "Some of these results are doubtful; see the notes after them.", "structure": {"cell": {"a": 5.744, "c": 10.655}, "sites": [["Cu", "2a", 0, 0, 0], ["In", "2b", 0, 0, 0.5], ["Ge", "2c", 0, 0.5, 0.25], ["Se", "8g", 0.2372, 0.232, 0.137]], "relaxed_in": "r²SCAN+rVV10", "starting_structure": "a calculated one from the Materials Project"}, "values": {"refractive_index_at_long_wavelengths": 2.81, "electronic_permittivity": 7.9, "refractive_index_at_589_nm": 3.28, "refractive_index_at_589_nm_by_polarisation": {"across c": 3.24, "along c": 3.37}, "birefringence_at_long_wavelengths": 0.032, "birefringence_at_589_nm": 0.127, "abbe_number": null, "onset_of_direct_absorption_at_1_per_μm_eV": 1.77, "onset_above_band_gap_eV": 0.03, "onset_of_direct_absorption_at_10_per_μm_eV": 2.49, "direct_absorption_at_589_nm_per_μm": 4.3, "efficiency_of_an_ideal_solar_cell_0.5_μm_thick_by_direct_absorption_percent": 26.6}, "ground_state": {"method": "r²SCAN+rVV10", "program": "dft", "energy_above_hull_meV_per_atom": 0, "magnetic_order": "none"}, "notes_on_the_results": {"notes": ["Every transition is moved up by 0.70 eV, which makes the least direct gap 1.74 eV, as in HSE06. That is also its band gap.", "The transition across r²SCAN+rVV10's least direct gap, at Γ, is allowed: its Kane energy 2|p|²/m is 4.45 eV, as a mean over polarisations (6.7 across c and 0.00 along c). That is summed over the 2 transitions within about 0.03 eV of the lowest.", "Some polarisation reaches 1 per μm at 1.75 eV, and at 2.01 eV all of them do, a spread of 0.26 eV. By axis, it is first reached at 1.75 eV across c and 2.01 eV along c.", "Up to 9 eV, the mean ε₂, smoothed, has peaks of 7.9 at 2.8 eV, 7.4 at 3.4 eV, 10 at 5.8 eV and 6.7 at 8.6 eV.", "Light of 589 nm lies above the direct gap, so the index there is the real part of a complex one, which we haven't tested and which can change fast with the wavelength. The mean index rises by 0.4942 from 656 to 486 nm, for an Abbe number of 4.6, which doesn't count, since the crystal absorbs at or near those wavelengths.", "Sunlight (AM1.5G) offers 21.4 mA/cm² above the band gap of 1.74 eV, of which a film 500 nm thick on a mirror, with no reflection at its front, absorbs 20.1. With only the radiative loss of a perfect absorber with that gap, a film's efficiency would be 26.6%.", "Spin–orbit coupling, which is left out, narrows the band gap by 0.06 eV, and may move the onsets by as much."]}, "run_times": {"this_property": ["HSE06 single point with band energies (7 atoms, 5×5×5 k-mesh, bands at 4 k-points): 36 s on 16 vCPUs (AMD EPYC).", "r²SCAN+rVV10 single point with independent-particle optics, 2 runs (7 atoms, 5×5×5 k-mesh): 30 s (1 k-point for the optics, 12 empty bands) and 2.1 min (33 empty bands) on 4 vCPUs (AMD EPYC).", "Together these used 20 vCPU-minutes."]}}